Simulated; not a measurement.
{"formula": "ScZr9Al2", "space_group": "P4/mmm", "property": "Bader charges", "method": {"name": "r²SCAN, with Bader's analysis of the density", "program": "our DFT code", "known_error": "In our tests on over 100 crystals, our DFT code's and VASP's mean charges of an element differed by 0.01 e in the median, and by about 0.3 e at most, in perchlorates, where our DFT code's match a calculation with all the electrons."}, "notes": ["Sites are numbered by element in the order of the structure's list, and are given only where an element's atoms differ by 0.05 e or more.", "A Bader charge is not an oxidation state: in a salt it's usually smaller, and in an alloy it also counts how the atoms share the space.", "Our own script averages the atoms' charges, and gives any maximum of the density on a bond between two like atoms of a non-metal or metalloid to those atoms.", "Electrons between the atoms, as in an electride, count as an atom's unless the density has a maximum there."], "structure": {"cell": {"a": 4.436, "c": 13.317}, "sites": [["Sc", "1a", 0, 0, 0], ["Zr", "1c", 0.5, 0.5, 0], ["Zr", "2e", 0, 0.5, 0.5], ["Zr", "2h", 0.5, 0.5, 0.3391], ["Zr", "4i", 0, 0.5, 0.1746], ["Al", "2g", 0, 0, 0.3365]], "relaxed_in": "r²SCAN", "starting_structure": "a calculated one from the Alexandria database"}, "values": {"mean_charges_e": {"Sc": 1.18, "Zr": 0.15, "Al": -1.28}, "charges_of_unlike_sites_e": {"Zr1": -0.27, "Zr2": 0.44, "Zr3": 0.32, "Zr4": 0.03}, "mean_basin_volumes_Å3": {"Sc": 13.3, "Zr": 22.1, "Al": 24.9}}, "ground_state": {"method": "r²SCAN", "program": "our DFT code", "energy_above_hull_meV_per_atom": 39, "magnetic_order": "none"}, "run_times": {"this_property": ["Our DFT code, r²SCAN single point with Bader charges (12 atoms, 384 k-points): 38 s on 4 vCPUs (AMD EPYC)."]}}